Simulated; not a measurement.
{"formula": "Sc6GeC2S3", "space_group": "C2/m", "property": "optical response and colour of a metal", "method": {"name": "r²SCAN", "program": "dft", "known_error": "In our tests on 21 metals, its reflectance near 633 nm missed the measured one by 4 percentage points in the median, but by 19 to 28 in copper, TiN and AuAl₂, and in an earlier test by 38 in VN."}, "notes": ["The spectrum is that of independent particles, without local fields or spin–orbit coupling. The free electrons' damping isn't calculated, but taken as 0.1 eV. The transitions between bands are smeared by 0.1 eV, and their lifetimes, which would smooth peaks and dips, are left out.", "A reflectance is a flat surface's at normal incidence, and the colour is that of its mirror reflection in daylight. They and ε are means over polarisations. The film is free-standing and has that mean ε, and the sunlight is AM1.5G. The sphere is far smaller than the wavelength, and a value for a range is a mean over photon energy.", "The lowest plasmon is taken as the first energy at which ε₁ rises through zero with an ε₂ under 2, or under 5 if that zero is sharp. The strongest peak of energy loss can lie far higher. Over 8 eV ε₁ often grazes zero, so the plasmon can be many eV wide, and another zero could have counted. Its energy hasn't been tested against measurement."], "structure": {"cell": {"a": 15.865, "b": 3.529, "c": 7.379, "beta": 103.94}, "sites": [["Sc", "4i", 0.1715, 0, 0.1244], ["Sc", "4i", 0.1788, 0, 0.5622], ["Sc", "4i", 0.4825, 0, 0.7343], ["Ge", "2a", 0, 0, 0], ["C", "4i", 0.3285, 0, 0.6571], ["S", "2c", 0, 0, 0.5], ["S", "4i", 0.3356, 0, 0.1694]], "relaxed_in": "r²SCAN", "starting_structure": "a calculated one from the Alexandria database"}, "values": {"unscreened_plasma_energy_of_free_electrons_eV": 2.11, "least_unscreened_plasma_energy_over_polarisations_eV": 1.87, "polarisation_of_plasmon_and_onset": "in the direction in which the crystal conducts best", "lowest_plasmon_eV": 18.62, "interband_onset_eV": null, "reflectance_percent": {"450 nm": 36, "550 nm": 37, "633 nm": 37, "650 nm": 37}, "permittivity_at_633_nm": {"ε1": 8.5, "ε2": 10}, "interband_ε2": {"0.5 eV": 7.4, "0.75 eV": 7.2, "1 eV": 8.7, "1.25 eV": 10, "1.5 eV": 10, "2 eV": 10, "3 eV": 9.5, "5 eV": 7.3}, "colour_CIELAB": {"L*": 67, "a*": -1, "b*": 1, "C*": 2}, "sunlight_absorbed_by_an_opaque_piece_percent": 62, "daylight_through_a_10_nm_film_percent": 38, "width_of_hyperbolic_range_eV": 0.0, "absorption_of_a_small_sphere_in_water_um2_per_um3": {"400 to 700 nm": 13, "700 to 1350 nm": 4.9}, "mean_interband_ε2_from_800_to_2500_nm": 8.8}, "ground_state": {"method": "r²SCAN", "program": "dft", "energy_above_hull_meV_per_atom": 69, "magnetic_order": "none"}, "notes_on_the_results": {"notes": ["The free electrons' plasma energy is 2.11 eV (2.5 along b, 1.9 along a and 1.9 perpendicular to the ab plane). The plasmon is given for light polarised in the direction in which the crystal conducts best. That polarisation's ε₁ first rises through zero at 0.47 eV, but with an ε₂ of 20 that is too damped to count as a plasmon. The lowest zero that is sharp, or has little loss, is the plasmon at 18.62 eV.", "Up to 8 eV, the mean ε₂ of the transitions between bands has local peaks of 11 at 1.7 eV and 8.4 at 5.7 eV. For light polarised in the direction in which the crystal conducts best, the ε₂ of the transitions between bands is already over 1 at 0.3 eV, the lowest energy that is looked at, so no onset is given. A clear window, in which it stays under 1 just above the plasmon, is looked for only where the plasmon lies under 5 eV.", "At 633 nm, depending on the polarisation, the reflectance runs from 36 to 39%, a contrast of 3 points.", "The absorption of a small sphere of it in water has no strong, clear peak between 0.5 and 5 eV, but rises to 43 μm² per μm³ by 5 eV. The sphere's plasmon needs ε₁ near −3.5 and a small ε₂.", "From 6.06 eV to 7.18 eV, ε₁ is negative for one polarisation and positive for another, and that is the widest of several such stretches. But to count as hyperbolic it has to be larger in size than ε₂ in both, and no such range is 0.05 eV wide. Within that stretch it comes nearest at 6.88 eV, where ε is −0.92 + 5.7i along b and 0.99 + 6.3i at 31° from c."]}, "run_times": {"this_property": ["r²SCAN single point with independent-particle optics (12 atoms, 288 k-points, 144 bands, k·p interpolation between the k-points): 39 s on 16 vCPUs (AMD EPYC)."]}}